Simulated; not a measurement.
{"formula": "NaNbO3", "space_group": "Pbcm", "property": "an insulator's optical gap, which is its quasiparticle gap less the exciton's binding", "method": {"name": "G₀W₀ with the Bethe–Salpeter equation, starting from the crystal as relaxed in r²SCAN", "program": "dft", "as_run": ["Optical gap by G₀W₀ and the Bethe–Salpeter equation, in the DFT code, from r²SCAN's states on its structure from r²SCAN. Spin–orbit coupling, phonons and the ions' screening are left out."], "by_quantity": ["optical gap: G₀W₀ and the Bethe–Salpeter equation, for the lowest exciton, which may be dark or indirect"], "in_general": "The lowest singlet exciton's binding energy is taken off G₀W₀'s gap from r²SCAN, which copper can make 1 eV too low. Spin–orbit coupling, phonons and the ions' screening are left out. The result missed 45 measured optical gaps above 3 eV by 0.4 eV on average, against HSE06's 0.8. It was 0.3 eV too high in d⁰ and f⁰ oxides under 5 eV, probably partly because our basis is incomplete, and averaged 0.3 too low above 5 eV. The DFT code calculates the quasiparticle levels and solves the equation. Our own scripts extrapolate both in k-points and basis, subtract the binding from the gap, and use the Wannier–Mott formula for an exciton that is too wide.", "caveats": ["No parameter was fitted to measurement, but r²SCAN is G₀W₀'s usual start here because it came nearest to measured gaps in tests, which may have included this crystal."]}, "notes": ["Optical gap by G₀W₀ and the Bethe–Salpeter equation, in the DFT code, from r²SCAN's states on its structure from r²SCAN. Spin–orbit coupling, phonons and the ions' screening are left out."], "values": {"optical_gap_by_G₀W₀_and_the_Bethe–Salpeter_equation_in_eV": 3.68, "energy_of_the_lowest_direct_exciton_by_G₀W₀_and_the_Bethe–Salpeter_equation_in_eV": 3.68, "excess_of_the_least_direct_gap_over_the_band_gap_by_G₀W₀_before_the_exciton_in_eV": 0, "binding_energy_of_the_exciton_that_the_optical_gap_counts_in_eV": 0.51, "band_gap_by_G₀W₀_before_the_exciton_in_eV": 4.19, "is_found_to_have_a_dark_or_weak_lowest_exciton_with_no_bright_line_within_0.4_eV_(counted_as_no_if_its_brightness_isn't_calculated)": true}, "structure": {"cell": {"a": 5.503, "b": 5.579, "c": 15.452}, "sites": [["Na", "4c", 0.2582, 0.25, 0], ["Na", "4d", 0.2598, 0.2034, 0.25], ["Nb", "8e", 0.2438, 0.724, 0.1252], ["O", "4c", 0.6827, 0.25, 0], ["O", "4d", 0.1812, 0.7752, 0.25], ["O", "8e", 0.0411, 0.0449, 0.1079], ["O", "8e", 0.4579, 0.0337, 0.6428]], "relaxed_in": "r²SCAN", "starting_structure": "a measured one from the Crystallography Open Database"}, "notes_on_the_results": {"notes": ["Band gap by G₀W₀: 4.19 eV, direct, at Γ. Other k-points, in another valley or along a flat band, lie so near an edge in energy that whether the gap is direct is too close to tell. Taken at face value, the valence band is 0.01 eV lower at the zone-boundary point k = (0.5, 0.5, 0) than at Γ, and the conduction band is 0.04 eV higher at a point near k = (0.22, 0.2, 0) than at Γ. Here k is in the reciprocal axes of the conventional cell.", "On r²SCAN's bands, all moved by one shift, the equation binds the lowest singlet exciton by 0.54 eV below the least direct gap, with an electronic permittivity of 4.61 in the random-phase approximation, after numerical corrections to the 0.50 and 0.49 eV that meshes of 32 and 50 k-points give. On G₀W₀'s own levels, by a run on a coarse mesh, that becomes 0.51 eV.", "The lowest singlet is dark, with an oscillator strength under 0.0001 per nm³. It sets the optical gap all the same, since it can still absorb a little, by itself or with a phonon. No bright line lies below the direct gap.", "Optical gap: 3.68 eV, with a numerical error of about 0.08 eV."], "on_the_method": {"uncertainty_of_the_calculation": {"optical gap": "0.08 eV"}}}, "run_times": {"this_calculation": ["G₀W₀@r²SCAN quasiparticle energies with their ground state, 3 runs (40 atoms): from 66 s (2 k-points, 1,237 bands, 100 eV screening cutoff) to 99 s (4 k-points, 1,237 bands, 100 eV screening cutoff) on 4 vCPUs, summing to 4.4 min.", "G₀W₀@r²SCAN quasiparticle energies with their ground state, 2 runs (40 atoms): 2.4 min (16 k-points, 1,237 bands, 100 eV screening cutoff) and 3.5 min (2 k-points, 4,677 bands, 260 eV screening cutoff) on 60 vCPUs.", "G₀W₀@r²SCAN quasiparticle energies with their ground state (40 atoms, 2 k-points, 2,443 bands, 165 eV screening cutoff): 47 s on 16 vCPUs (AMD EPYC).", "r²SCAN single point with band energies (40 atoms, 18 k-points, bands at 6 k-points): 18 s on 4 vCPUs (AMD EPYC).", "r²SCAN single point with band energies, 2 runs (40 atoms, 100 k-points): 19 s (bands at 53 k-points) and 19 s (bands at 13 k-points) on 16 vCPUs.", "r²SCAN DFPT permittivity and Born charges with their ground state (40 atoms, 50 k-points, 144-point k-mesh for the field's response in a reduced basis): 9.2 min on 16 vCPUs (AMD EPYC).", "BSE@r²SCAN singlet and triplet excitons with their ground state and RPA screening, 4 runs (40 atoms, 36 valence and 12 conduction bands, 381 empty bands in the screening, 50 eV screening cutoff): from 56 s (12 k-points) to 21 min (50 k-points) on 16 vCPUs, summing to 35 min.", "BSE@r²SCAN singlet and triplet excitons with their ground state and RPA screening (40 atoms, 12 k-points, 72 valence and 47 conduction bands, 1,243 empty bands in the screening, 110 eV screening cutoff): 4.8 min on 32 vCPUs (AMD EPYC).", "BSE@G₀W₀@r²SCAN singlet exciton with its quasiparticle energies and ground state (40 atoms, 32 k-points, 36 valence and 12 conduction bands, 1,077 empty bands in the screening, 100 eV screening cutoff): 87 min on 16 vCPUs (AMD EPYC).", "Together these used 44 vCPU-hours."]}}